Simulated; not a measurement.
{"property": "hyperfine couplings of a paramagnetic defect, as ESR and ENDOR would see them", "host": "polar orthorhombic HfO₂", "formula": "HfO2", "defect": "Sc on a site of Hf next to an interstitial H", "symbol": "Sc_Hf–H_i", "charge": 1, "spin_S": "1/2", "method": "Every coupling is calculated by DFT, and not measured, in the plane-wave PAW program VASP 6.6.1 (a patched build), with the tensors as in Szász, Hornos, Marsman and Gali (Phys. Rev. B 88, 075202). Each is under its method's name: the screened hybrid HSE06; DD-PBE0, an unscreened hybrid with a share of 1/ε∞ = 0.212 of exact exchange (with ε∞ from r²SCAN in our DFT code); the meta-GGA r²SCAN; or the GGA PBEsol. With less exact exchange a trapped carrier tends to spread further. The cell has 144 sites, on r²SCAN's lattice from our DFT code, with the Γ point alone, a cutoff of 400 eV and the PAW files H, Hf_sv, O and Sc_sv. The starting structure and the spin came from an earlier search over sites, shapes and spins, in r²SCAN and HSE06 in our DFT code. HSE06 relaxed it at that spin, aiming at forces under 0.05 eV/Å. Each method was then made self-consistent at that one structure and spin, from HSE06's orbitals. The contact term includes VASP's perturbative term for the core's polarisation at O and Sc, which VASP finds with a GGA's potential in every method. It leaves out the frozen core's polarisation at Hf. No quadrupole coupling is given for Hf, as the field gradient there depends too much on the PAW file or on spin–orbit coupling. The calculation is scalar-relativistic, with no spin–orbit coupling, and so has no g shift and no orbital term. It has no vibrations either. Nuclear spins, moments and abundances are from EasySpin's table, after Stone (IAEA INDC(NDS)-0658 and 0650).", "lab_check": "For nuclei other than transition-metal guests' own, the method passed its check against 73 measured couplings of 45 centres: HSE06's median error in a coupling's size was 7%, with 65 within 30%. DD-PBE0's was 7%, r²SCAN's 10% and PBEsol's 19%. HSE06's median error in 16 measured quadrupole couplings' sizes was 8%, and 58 of 71 centres had the point group of their source's model. Signs weren't checked, and many of the measured values were read from abstracts or from others' tables. Another 8 measured centres have no finished calculation.", "known_error": "In tests in HSE06 on a few centres, the largest coupling of the atom with the most spin changed by up to 7% in a cell twice as large (5 centres, in SiC, AlN, Si₃N₄ and HfO₂), by up to 3% with a higher cutoff and finer grids (9 centres), and by under 1% when relaxed further (10). In the first two of those tests, weaker couplings changed by up to 11% and 6%. All of those were at the Γ point. For five more centres in smaller cells of InGaZnO₄, In₂O₃ and ZnO, three of them at a mean-value point, the higher cutoff and finer grids changed none by over 4%. In narrower gaps the spin reaches further, and the errors are larger: for Se⁺ in Si, in PBEsol, 512 sites on a mesh changed the nearest Si's coupling by about 20%, and a weaker one by over a factor of two. Each PAW file was tested on a few small radicals or free ions, against all-electron X2C in PySCF in the same functional, with the coupling's operator by our own code. Each isotope below has VASP's error in a for the worst test with s-like spin, and for the worst with pure p or d spin, whose a comes from polarisation alone, where there was such a test. Those errors are percentages of the all-electron HSE06 value, and a positive one lies on the side away from zero. With p or d spin, much of r²SCAN's and PBEsol's difference from HSE06 in a is this error in the core's treatment, so b and the atoms' spins compare the functionals more fairly. The field gradients weren't tested in that way. Quadrupole couplings of B, Zn, Ga, Ge and In may be somewhat off. Searching 61 defects again, with three times the random moves, found a lower state at 7 of their 183 stable charges (4%).", "definitions": "Couplings are for H = S·A·I, with the state's whole spin S, and include the sign of the isotope's magnetic moment. The isotropic part a is the contact term. The axial part b is half of the dipolar principal value of largest size, so an axial tensor has a + 2b along its axis and a − b across it. At g = 2, 28.0 MHz splits a line by 1 mT. Vzz is the electric field gradient's principal value of largest size, and η is |Vxx − Vyy|/|Vzz|. In the methods other than HSE06, b and Vzz are from the principal values whose axes lie nearest to HSE06's. An atom's spin is the net spin, in electrons, of all the space that is nearer to it than to any other atom, so a vacancy's is shared among its neighbours. The parts by angular momentum are those within its PAW sphere, which misses much of a diffuse orbital and can take in some of a neighbour's. Places are in Å from the defect's middle. They and the axes are in the Cartesian frame of the primitive cell below. A small v is a vacancy.", "notes": ["The search met a lower state, at this charge or another, in which the host had rearranged further or another defect had formed. That state wasn't taken as a start.", "In the search for starts this host's cell held electrons even around isovalent Zr, so a weakly held electron may be partly the host's own."], "structure_in_HSE06": {"in_words": "One Sc lies on a 7-fold site of Hf, with 7 O at 2.05 to 2.34 Å and 1 H at 2.29 Å. One H lies between the sites, with 1 O at 0.98 Å. Those two atoms are 2.29 Å apart.", "atoms_as_element_x_y_z_spin": ["Sc 0.20 0.29 -1.09 -0.01", "H -0.20 -0.29 1.09 0.00", "O 0.57 -0.86 0.92 0.00", "O -1.24 1.05 0.29 0.00", "O 1.25 1.55 -2.32 0.00", "O 1.81 -0.91 -1.73 0.05", "O -0.77 -1.51 -1.75 0.81", "O 1.39 1.46 0.27 0.00", "O -1.44 1.11 -2.30 0.02", "O -1.95 -1.62 0.84 0.00", "Hf -0.27 -2.72 1.58 0.00", "O -1.44 1.06 2.79 0.00", "O -0.75 -1.61 3.35 0.00", "Hf -2.85 0.09 1.53 0.00", "Hf 2.46 0.15 1.56 0.00", "Hf -0.22 2.46 1.54 0.00", "O 1.17 1.45 2.79 0.00"]}, "spin_on_all_atoms_by_element": {"HSE06": {"H": 0.0, "Hf": -0.03, "O": 1.04, "Sc": -0.01}, "DD-PBE0": {"H": 0.0, "Hf": -0.03, "O": 1.04, "Sc": -0.01}, "r²SCAN": {"H": 0.0, "Hf": -0.03, "O": 1.04, "Sc": -0.01}, "PBEsol": {"H": 0.0, "Hf": -0.03, "O": 1.04, "Sc": -0.01}}, "isotopes": {"⁴⁵Sc": {"I": "7/2", "γ/2π_MHz/T": 10.359, "Q_barn": -0.22, "natural_abundance_percent": 100.0, "tests_on_radicals": {"with pure d spin": {"all_electron_a_in_HSE06_MHz": -230, "VASP's_error_percent": {"HSE06": 3, "r²SCAN": -24, "PBEsol": 4}}, "with s-like spin": {"all_electron_a_in_HSE06_MHz": 1569, "VASP's_error_percent": {"HSE06": -4, "r²SCAN": 1, "PBEsol": -4}}, "VASP's_error_in_b_in_HSE06_percent": 13}}, "¹H": {"I": "1/2", "γ/2π_MHz/T": 42.577, "natural_abundance_percent": 99.9885, "tests_on_radicals": {"with s-like spin": {"all_electron_a_in_HSE06_MHz": 1440, "VASP's_error_percent": {"HSE06": 0, "r²SCAN": 1, "PBEsol": 0}}}}, "¹⁷O": {"I": "5/2", "γ/2π_MHz/T": -5.774, "Q_barn": -0.0256, "natural_abundance_percent": 0.038, "tests_on_radicals": {"with s-like spin": {"all_electron_a_in_HSE06_MHz": -275, "VASP's_error_percent": {"HSE06": 3, "r²SCAN": 15, "PBEsol": 6}}, "with pure p spin": {"all_electron_a_in_HSE06_MHz": -58.8, "VASP's_error_percent": {"HSE06": 5, "r²SCAN": 69, "PBEsol": 19}}, "VASP's_error_in_b_in_HSE06_percent": 2}}, "¹⁷⁷Hf": {"I": "7/2", "γ/2π_MHz/T": 1.728, "Q_barn": 3.37, "natural_abundance_percent": 18.6, "tests_on_radicals": {"with pure d spin": "none", "with s-like spin": {"all_electron_a_in_HSE06_MHz": 511, "VASP's_error_percent": {"HSE06": 10, "r²SCAN": 10, "PBEsol": 12}}, "VASP's_error_in_b_in_HSE06_percent": -7}}}, "about_the_shells": "No symmetry was imposed on the runs. The approximate point group has those of the crystal's operations that keep the nearby atoms within 0.07 Å (0.2 Å in a flexible network, if its bonds match), and the main spins and their couplings within 15%, in HSE06 or on a mesh if one was run. Spins and tensors are averaged over it, since the supercell and its k-point often have less symmetry than the defect. Where they split like nuclei by more than that, the group found is too low. A shell is the nuclei of one element that lie about as far from the defect's middle and whose principal values match within about 5% of the largest, by symmetry or by chance. Its values are their mean, and its place, neighbours and axis are those of one of them. Only the defect's own atoms, those with the most spin and the most strongly coupled are given, and none that lies nearly as close to the defect's image in the next cell. The values are for one frozen structure, whose spin can be gathered on fewer atoms than ESR finds. A real centre that hops or tunnels between like distortions shows their average, and one on another of the host's sites may differ.", "approximate_point_group": "C1", "shells": [{"nucleus": "⁴⁵Sc", "count": 1, "role": "the defect's own", "place_Å": "0.20 0.29 -1.09", "from_the_nearest_atom_with_the_most_spin_Å": 2.15, "neighbours": "7 O at 2.05 to 2.34 Å and 1 H at 2.29 Å", "spin_on_each_atom": {"HSE06": -0.011, "DD-PBE0": -0.011, "r²SCAN": -0.013, "PBEsol": -0.011}, "spin_in_its_sphere_in_HSE06": {"s": -0.002, "p": -0.002, "d": -0.012}, "isotropic_a_MHz": {"HSE06": -15.2, "DD-PBE0": -14.6, "r²SCAN": -17.2, "PBEsol": -10.7}, "core's_part_of_a_in_HSE06_MHz": 1.62, "axial_b_MHz": {"HSE06": -0.33, "DD-PBE0": -0.34, "r²SCAN": -0.33, "PBEsol": -0.35}, "principal_values_in_HSE06_MHz": [-15.9, -15.0, -14.8], "axis_of_b_in_HSE06": "0.92 -0.24 0.33", "quadrupole_coupling_eQVzz/h_MHz": {"HSE06": -16.7, "DD-PBE0": -16.8, "r²SCAN": -17.3, "PBEsol": -17.1}, "η_in_HSE06": 0.9}, {"nucleus": "¹H", "count": 1, "role": "the defect's own", "place_Å": "-0.20 -0.29 1.09", "from_the_nearest_atom_with_the_most_spin_Å": 3.15, "neighbours": "1 O at 0.98 Å, 1 Sc at 2.29 Å and 1 Hf at 2.48 Å", "spin_on_each_atom": {"HSE06": 0.0, "DD-PBE0": 0.0, "r²SCAN": 0.0, "PBEsol": 0.0}, "isotropic_a_MHz": {"HSE06": -0.24, "DD-PBE0": -0.24, "r²SCAN": -0.3, "PBEsol": -0.26}, "axial_b_MHz": {"HSE06": 1.95, "DD-PBE0": 1.91, "r²SCAN": 1.72, "PBEsol": 1.34}, "principal_values_in_HSE06_MHz": [3.67, -2.66, -1.73], "axis_of_b_in_HSE06": "0.14 0.41 0.90"}, {"nucleus": "¹⁷O", "count": 1, "role": "the one with the most spin in HSE06", "place_Å": "-0.77 -1.51 -1.75", "neighbours": "1 Sc at 2.15 Å and 2 Hf at 2.24 to 2.26 Å", "spin_on_each_atom": {"HSE06": 0.815, "DD-PBE0": 0.792, "r²SCAN": 0.71, "PBEsol": 0.544}, "spin_in_its_sphere_in_HSE06": {"s": 0.012, "p": 0.658}, "isotropic_a_MHz": {"HSE06": -47.4, "DD-PBE0": -44.0, "r²SCAN": -86.7, "PBEsol": -22.2}, "core's_part_of_a_in_HSE06_MHz": 104, "axial_b_MHz": {"HSE06": -122, "DD-PBE0": -119, "r²SCAN": -108, "PBEsol": -80.6}, "principal_values_in_HSE06_MHz": [-291, 75.1, 74.2], "axis_of_b_in_HSE06": "0.78 -0.51 0.36", "quadrupole_coupling_eQVzz/h_MHz": {"HSE06": -13.8, "DD-PBE0": -13.4, "r²SCAN": -11.7, "PBEsol": -8.11}, "η_in_HSE06": 0.05}, {"nucleus": "¹⁷O", "count": 1, "place_Å": "-3.27 -0.92 -1.72", "from_the_nearest_atom_with_the_most_spin_Å": 2.57, "neighbours": "3 Hf at 2.02 to 2.23 Å", "spin_on_each_atom": {"HSE06": 0.085, "DD-PBE0": 0.093, "r²SCAN": 0.111, "PBEsol": 0.127}, "spin_in_its_sphere_in_HSE06": {"s": 0.002, "p": 0.077}, "isotropic_a_MHz": {"HSE06": -14.6, "DD-PBE0": -13.7, "r²SCAN": -19.4, "PBEsol": -9.57}, "core's_part_of_a_in_HSE06_MHz": 12.6, "axial_b_MHz": {"HSE06": -14.9, "DD-PBE0": -16.0, "r²SCAN": -18.6, "PBEsol": -19.9}, "principal_values_in_HSE06_MHz": [-44.4, 0.49, 0.22], "axis_of_b_in_HSE06": "1.00 0.03 0.01", "quadrupole_coupling_eQVzz/h_MHz": {"HSE06": 2.09, "DD-PBE0": 2.08, "r²SCAN": 2.0, "PBEsol": 1.89}, "η_in_HSE06": 0.72}, {"nucleus": "¹⁷O", "count": 1, "place_Å": "1.81 -0.91 -1.73", "from_the_nearest_atom_with_the_most_spin_Å": 2.65, "neighbours": "2 Hf at 2.03 to 2.14 Å and 1 Sc at 2.11 Å", "spin_on_each_atom": {"HSE06": 0.051, "DD-PBE0": 0.058, "r²SCAN": 0.082, "PBEsol": 0.108}, "spin_in_its_sphere_in_HSE06": {"s": 0.001, "p": 0.046}, "isotropic_a_MHz": {"HSE06": -8.28, "DD-PBE0": -7.79, "r²SCAN": -13.0, "PBEsol": -6.78}, "core's_part_of_a_in_HSE06_MHz": 7.54, "axial_b_MHz": {"HSE06": -9.1, "DD-PBE0": -10.1, "r²SCAN": -13.7, "PBEsol": -16.8}, "principal_values_in_HSE06_MHz": [-26.5, 0.93, 0.7], "axis_of_b_in_HSE06": "0.91 0.42 0.04", "quadrupole_coupling_eQVzz/h_MHz": {"HSE06": 1.24, "DD-PBE0": 1.15, "r²SCAN": 1.03, "PBEsol": 1.07}, "η_in_HSE06": 0.91}, {"nucleus": "¹⁷⁷Hf", "count": 1, "place_Å": "-2.56 -2.64 -0.95", "from_the_nearest_atom_with_the_most_spin_Å": 2.26, "neighbours": "7 O at 2.02 to 2.26 Å", "spin_on_each_atom": {"HSE06": -0.011, "DD-PBE0": -0.011, "r²SCAN": -0.011, "PBEsol": -0.009}, "spin_in_its_sphere_in_HSE06": {"p": -0.001, "d": -0.011}, "isotropic_a_MHz": {"HSE06": -14.6, "DD-PBE0": -14.2, "r²SCAN": -14.3, "PBEsol": -11.1}, "axial_b_MHz": {"HSE06": -0.6, "DD-PBE0": -0.57, "r²SCAN": -0.49, "PBEsol": -0.29}, "principal_values_in_HSE06_MHz": [-15.8, -14.5, -13.4]}, {"nucleus": "¹⁷⁷Hf", "count": 1, "place_Å": "-0.20 -2.62 -3.62", "from_the_nearest_atom_with_the_most_spin_Å": 2.24, "neighbours": "7 O at 2.03 to 2.24 Å", "spin_on_each_atom": {"HSE06": -0.009, "DD-PBE0": -0.009, "r²SCAN": -0.009, "PBEsol": -0.007}, "spin_in_its_sphere_in_HSE06": {"d": -0.009}, "isotropic_a_MHz": {"HSE06": -14.6, "DD-PBE0": -14.1, "r²SCAN": -13.8, "PBEsol": -10.6}, "axial_b_MHz": {"HSE06": 0.29, "DD-PBE0": 0.26, "r²SCAN": 0.21, "PBEsol": -0.03}, "principal_values_in_HSE06_MHz": [-15.0, -14.8, -14.0], "axis_of_b_in_HSE06": "0.38 0.85 -0.37"}, {"nucleus": "¹⁷O", "count": 1, "place_Å": "-1.94 -1.59 -4.24", "from_the_nearest_atom_with_the_most_spin_Å": 2.75, "neighbours": "3 Hf at 2.04 to 2.16 Å", "spin_on_each_atom": {"HSE06": 0.024, "DD-PBE0": 0.026, "r²SCAN": 0.028, "PBEsol": 0.03}, "spin_in_its_sphere_in_HSE06": {"s": 0.001, "p": 0.023}, "isotropic_a_MHz": {"HSE06": -5.06, "DD-PBE0": -4.78, "r²SCAN": -5.72, "PBEsol": -3.37}, "core's_part_of_a_in_HSE06_MHz": 3.69, "axial_b_MHz": {"HSE06": -4.69, "DD-PBE0": -4.85, "r²SCAN": -5.14, "PBEsol": -5.01}, "principal_values_in_HSE06_MHz": [-14.4, -0.43, -0.32], "axis_of_b_in_HSE06": "0.36 -0.04 0.93", "quadrupole_coupling_eQVzz/h_MHz": {"HSE06": 2.36, "DD-PBE0": 2.32, "r²SCAN": 2.2, "PBEsol": 1.99}, "η_in_HSE06": 0.68}], "agreement_between_methods": {"about": "Each is against HSE06. The overlap is 1 − Σ|s − s′|/Σ(|s| + |s′|) over all atoms, and is 1 where their spins are the same. The counts and the mean are over the shells above that have a principal value of 5 MHz or more in HSE06, and the mean is of the changes' sizes, in the principal value whose axis lies nearest to that of HSE06's largest. DD-PBE0 has nearly HSE06's share of exact exchange in this host, so their agreement is little test.", "DD-PBE0": {"overlap_of_the_atoms'_spins": 0.98, "shells_with_the_same_sign_of_a": "7 of 7", "same_strongest_shell": true, "mean_change_in_the_largest_principal_value_percent": 3}, "r²SCAN": {"overlap_of_the_atoms'_spins": 0.9, "shells_with_the_same_sign_of_a": "7 of 7", "same_strongest_shell": true, "mean_change_in_the_largest_principal_value_percent": 16}, "PBEsol": {"overlap_of_the_atoms'_spins": 0.74, "shells_with_the_same_sign_of_a": "7 of 7", "same_strongest_shell": true, "mean_change_in_the_largest_principal_value_percent": 27}}, "host_crystal": {"space_group": "Pca2_1", "primitive_cell_Å": ["0.0000 5.0301 0.0000", "0.0000 0.0000 5.0588", "5.2461 0.0000 0.0000"], "supercell_matrix": [[-2, 1, -1], [1, -2, -1], [-1, -2, 1]], "nearest_image_Å": 12.4}, "run_times": ["a rough start in PBEsol or PBEsol+U, an HSE06 relaxation, and the couplings in HSE06 and then in the three other methods, in VASP (145 atoms): 7,439 s on 16 vCPUs (AMD EPYC)."]}